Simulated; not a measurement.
{"formula": "SrTa4O11", "space_group": "P6_322", "property": "electronic permittivity and Born charges", "method": {"name": "HSE06 perturbation theory, with the ions held, on the structure from r²SCAN", "program": "dft", "known_error": "In our tests of HSE06 on 19 crystals without moments, the electronic permittivity was typically 2% from the measured one, and at worst 35% too low."}, "notes": ["The indices and the reflectance, at normal incidence, hold well below the gap and above the vibrations, and the polarisability is by Clausius and Mossotti's relation. A single permittivity is a mean over directions, and the single index and the reflectance follow from the mean electronic permittivity. The principal indices are listed lowest first, and the birefringence is their spread.", "Tensors have x along a and y in the plane of a and b, and a Born tensor is that of the atom at its site's listed position, with a row for each direction of the field. An element's sites are numbered in the structure's order.", "The structure's stability wasn't tested in HSE06.", "The values leave out spin–orbit coupling.", "The remaining notes are on the crystal's structure and ground state.", "In a wide-gap oxide of Ti, V, Nb, Ta, Mo or W, the gap in r²SCAN is typically 0 to 15% below the measured edge of absorption, by our tests.", "With spin–orbit coupling a gap in r²SCAN is usually too narrow, so it needn't be nearer the real one than the gap without."], "values": {"electronic_permittivity": 4.41, "refractive_index": 2.1, "principal_refractive_indices": [2.08, 2.08, 2.14], "birefringence": 0.06, "reflectance_below_the_gap": 0.126, "electronic_polarisability_Å3_per_formula_unit": 26.7, "electronic_permittivity_tensor": [[4.32, 0, 0], [0, 4.32, 0], [0, 0, 4.58]], "born_charges_e": [{"site": "Sr", "mean": 2.52, "tensor": [[2.38, 0, 0], [0, 2.38, 0], [0, 0, 2.81]]}, {"site": "Ta1", "mean": 7.55, "tensor": [[6.28, 0, 0], [0, 6.28, 0], [0, 0, 10.11]]}, {"site": "Ta2", "mean": 7.04, "tensor": [[6.74, 0, 0], [0, 7.58, 1.53], [0, 0.62, 6.81]]}, {"site": "O1", "mean": -2.7, "tensor": [[-3.3, -0.11, 0], [0.11, -3.3, 0], [0, 0, -1.51]]}, {"site": "O2", "mean": -2.86, "tensor": [[-2.17, 0, 0], [0, -5.43, 0.11], [0, -0.08, -0.99]]}, {"site": "O3", "mean": -2.87, "tensor": [[-2.01, -0.82, -0.83], [-0.83, -2.03, -1.54], [-0.77, -1.53, -4.56]]}]}, "structure": {"cell": {"a": 6.263, "c": 12.356}, "sites": [["Sr", "2c", "1/3", "2/3", 0.25], ["Ta", "2d", "1/3", "2/3", 0.75], ["Ta", "6g", 0.6433, 0, 0], ["O", "4f", "1/3", "2/3", 0.0342], ["O", "6g", 0.2448, 0, 0], ["O", "12i", 0.0624, 0.4343, 0.6542]], "relaxed_in": "r²SCAN", "starting_structure": "a measured one from the Crystallography Open Database"}, "ground_state": {"method": "r²SCAN", "program": "dft", "energy_above_hull_meV_per_atom": 0, "magnetic_order": "none"}, "run_times": {"this_property": ["HSE06 single point (32 atoms, 18 k-points): 48 s on 16 vCPUs (AMD EPYC).", "HSE06 DFPT permittivity and Born charges with their ground state (32 atoms, 18 k-points): 14 min on 16 vCPUs (AMD EPYC).", "Together these used 3.9 vCPU-hours."]}}